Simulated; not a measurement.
{"molecule": "GeF(NH2)2", "what": "The cross section and rate for the ionisation of diamidofluorogermanium by electrons, with its polarisability, in the gas", "formula": "H4FGeN2", "ligands": {"NH2": "amido"}, "about": "Each species is calculated as one molecule in vacuum, in its lowest form found. Molecules are chosen to fill series, and some have never been made.", "series": ["The ions of MF(NH2)2, in the gas", "The ions of Ge(NH2)2X, in the gas", "The ions of GeFX2, in the gas", "The ions of GeFₙ(NH2)2, in the gas", "The ions of GeF₃₋ₙ(NH2)ₙ, in the gas", "The ions of GeF(NH2)ₙ, in the gas"], "method": {"structure": "The lowest form found of the neutral, a doublet, from starts that the learned potential OrbMol-v2 proposed. It was relaxed in ωB97X-D3(BJ), in PySCF.", "cross_section": "The binary-encounter-Bethe (BEB) model of Kim and Rudd (Phys. Rev. A 50, 3954), a formula with no fitted constant, on the binding and kinetic energies of Hartree–Fock orbitals from PySCF 2.15.1. Those are in def2-TZVP. The level with the largest share (96%) of the orbital that ωB97X-D3(BJ)'s ion lacks is moved to ωB97M-V's vertical ionisation energy, as is any that lies above that, and the others keep Hartree–Fock's energies, which are often too deep. The rates depend strongly on those levels, so they're rougher than the peak. It's the total over all the ions that a collision gives, but leaves out excitation followed by autoionisation. Orbitals of like energies are listed together. Atoms beyond Ne have that basis uncontracted, and SBKJC core potentials, after Huo and Kim (Chem. Phys. Lett. 319, 576). Ionisation from those cores is left out.", "on_G₀W₀'s_levels": "The same sum, on ωB97X-D3(BJ)'s orbitals in that basis, with their binding energies from PySCF's G₀W₀ (density-fitted, by analytic continuation), and with no level moved. Each estimates a band of the photoelectron spectrum, without spin–orbit coupling, though beyond about 20 eV a real band often breaks up into satellites. Levels that DFT puts deeper than 40 eV only keep DFT's energies, and are marked so. A level's make-up is Löwdin's, in the free atoms' orbitals. Each spin has levels of its own, which only roughly stand for the ion's multiplets.", "dipole_and_polarisability": "ωB97M-V without its VV10 term, in PySCF, with all electrons in x2c-TZVPPall and diffuse functions. The polarisability is the electronic part alone, from the dipole in small static fields."}, "checks_against_measurements": ["On 13 measured peak cross sections of main-group molecules (etchants, CO2 and halides of Si, Ga, Ge and Sn), BEB on Hartree–Fock's levels is off by a mean of 1.54 Å² (20.6%), and it misses the limits that were set beforehand (20% in values, 50% in their differences, and 85% of those with the right sign). Its mean signed error is -9.8%, and its largest is 3.71 Å². Its differences between related molecules are 38% off, and 10 of the 11 that are clearly not zero have the right sign. On those 13, BEB on G₀W₀'s levels is off by 22.7%, and misses the limits too. On 7 more (alcohols, oxides of nitrogen and C2H2), which are too few to judge, the two are off by 12.5% and 20.6%, or 16.1% and 19.5% with a rough value for SiMe4.", "The rates, and the cross sections away from the peak, aren't checked.", "On 240 measured photoelectron bands up to 20 eV, of 50 small closed-shell molecules with no metal (matched in order), G₀W₀ is off by a mean of 0.24 eV (1.6%) and at most 1.0 eV, which passes the limit of 3% that was set beforehand. On 58 measured first bands of closed shells, many with heavy atoms, G₀W₀ is off by a mean of 0.15 eV (1.3%) and at most 0.5 eV, which passes the limit of 3% that was set beforehand. Radicals' aren't checked.", "On 16 measured polarisabilities (of hydrides, halides, three metallocenes and OsO4), ωB97M-V is off by a mean of 0.31 Å³ (3.6%), which passes the limit of 6% that was set beforehand, as do its trends. It had no case like this one, so this counts as unchecked."], "vertical_ionisation_energy_eV": {"ωB97M-V": 8.62, "PBE0-D3(BJ)": 8.59, "r²SCAN-D4": 8.54, "B2GP-PLYP-D3(BJ)": 8.54, "CCSD(T)": 8.52}, "Hartree–Fock_orbitals_[binding_eV,kinetic_eV,electrons]": [[9.6, 31.0, 1, "moved to the ionisation energy"], [11.3, 38.2, 1], [11.7, 42.3, 2], [12.8, 38.8, 1], [14.2, 44.1, 1], [14.8, 47.1, 1], [16.0, 59.4, 1], [16.4, 68.3, 1], [16.4, 75.7, 2], [16.6, 75.6, 1], [17.0, 66.7, 1], [17.8, 36.1, 2], [18.1, 36.5, 2], [19.4, 43.9, 1], [20.3, 40.8, 1], [30.6, 49.6, 2], [31.3, 46.9, 2], [41.3, 103.2, 2], [423.3, 601.9, 4], [714.0, 1013.4, 2]], "BEB_cross_section_Å²": {"10 eV": 0.135, "12 eV": 0.378, "15 eV": 1.08, "20 eV": 2.63, "30 eV": 5.37, "50 eV": 7.87, "70 eV": 8.6, "100 eV": 8.6, "200 eV": 7.12, "500 eV": 4.32, "1000 eV": 2.66}, "its_peak": {"eV": 84, "Å²": 8.69}, "BEB_rate_coefficient_for_Maxwellian_electrons_m³_per_s": {"kT = 2 eV": {"value": 2.2e-16, "with_the_methods'_highest_and_lowest_ionisation_energies": [2.2e-16, 2.3e-16]}, "kT = 3 eV": {"value": 1.6e-15, "with_the_methods'_highest_and_lowest_ionisation_energies": [1.6e-15, 1.6e-15]}, "kT = 5 eV": {"value": 1e-14, "with_the_methods'_highest_and_lowest_ionisation_energies": [1e-14, 1e-14]}, "kT = 10 eV": {"value": 5.4e-14, "with_the_methods'_highest_and_lowest_ionisation_energies": [5.4e-14, 5.5e-14]}}, "on_G₀W₀'s_levels": {"G₀W₀_levels_[binding_eV,kinetic_eV,electrons,make-up]": [[8.8, 34.6, 1, "33% N 2p, 31% Ge 4p"], [10.6, 45.1, 2, "86% N 2p"], [10.7, 40.0, 1, "79% N 2p"], [11.5, 41.9, 1, "72% N 2p"], [13.4, 65.9, 2, "52% F 2p, 38% N 2p"], [14.2, 76.3, 2, "88% F 2p"], [14.5, 58.5, 1, "49% F 2p, 33% N 2p"], [14.7, 53.9, 1, "42% N 2p, 37% F 2p"], [14.8, 64.4, 1, "61% F 2p, 24% N 2p"], [15.1, 65.6, 1, "62% F 2p, 24% N 2p"], [16.9, 35.8, 3, "63% N 2p, 30% H 1s"], [17.2, 36.7, 1, "63% N 2p, 29% H 1s"], [18.1, 36.1, 2, "40% N 2p, 30% Ge 4s"], [26.8, 49.4, 3, "61% N 2s, 27% H 1s"], [27.4, 48.0, 1, "60% N 2s, 26% H 1s"], [35.2, 103.3, 2, "89% F 2s"], [392.0, 601.4, 4, "100% N 1s", "DFT's"], [672.3, 1012.9, 2, "100% F 1s", "DFT's"]], "BEB_cross_section_Å²": {"10 eV": 0.105, "12 eV": 0.493, "15 eV": 1.38, "20 eV": 3.35, "30 eV": 6.39, "50 eV": 9.09, "70 eV": 9.82, "100 eV": 9.75, "200 eV": 7.99, "500 eV": 4.82, "1000 eV": 2.95}, "its_peak": {"eV": 80, "Å²": 9.89}, "BEB_rate_coefficient_for_Maxwellian_electrons_m³_per_s": {"kT = 2 eV": 2.6e-16, "kT = 3 eV": 2e-15, "kT = 5 eV": 1.2e-14, "kT = 10 eV": 6.5e-14}, "agreement": "Its first level, at 8.79 eV, is 2% above ωB97M-V's vertical ionisation energy. Its peak is 14% above that on Hartree–Fock's levels, and its rate at kT = 3 eV is 23% above theirs."}, "in_ωB97M-V": {"dipole_moment_D": 1.96, "mean_polarisability_Å³": 7.81}, "atoms_in_ωB97X-D3(BJ)_Å": "Ge 0.000 0.000 0.000; F -0.827 1.557 0.030; N 1.015 0.077 1.520; H 0.526 0.366 2.357; H 1.577 -0.742 1.710; N 1.207 -0.109 -1.374; H 1.862 0.665 -1.392; H 0.808 -0.239 -2.293", "run_times": ["ωB97X-D3(BJ) relaxations of a neutral species, with its vibrations, and its single points in four functionals and with spin–orbit coupling, and its ions at that structure, its Hartree–Fock orbitals and its dipole in small fields, in PySCF (8 atoms): 695 s on 4 vCPUs (Intel Xeon).", "ωB97X-D3(BJ) single points of a neutral and its cation, with the neutral's Hartree–Fock orbitals and G0W0 levels, in PySCF (8 atoms): 47 s on 4 vCPUs (Intel Xeon)."]}